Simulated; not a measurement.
{"formula": "Y8Pd2Pt", "space_group": "C2/m", "property": "electric field gradients and quadrupole couplings", "method": {"name": "r²SCAN", "program": "our DFT code", "known_error": "These runs use our DFT code's usual PAW data, as the ground state did."}, "notes": ["The gradients are for atoms at rest. Vzz is the tensor's principal value of largest size. A coupling is the size of eQVzz/h, for the isotope's tabulated quadrupole moment Q (Stone, IAEA, INDC(NDS)-0833, 2021). A site's number counts its element's sites in the structure's order.", "Spin–orbit coupling is left out, which can move the gradients at and beside Pt. In our tests it moved some heavy elements' by next to nothing, and Bi's in Bi₂Se₃ by over half.", "We haven't compared a gradient at Pt with measurement, so the known error doesn't cover it.", "The gradients are those of the magnetic state, whose order, uneven filling of the orbitals or slight distortion can give a site a gradient or an asymmetry that the structure's symmetry forbids. Where it makes a site's atoms differ, the largest is given. An NQR line leaves out the hyperfine field of that order, which would split it."], "caution": "Some of these results are doubtful; see the notes after them.", "values": {"sites": {"Y1": {"Vzz_1e21_V_per_m2": -5.67, "asymmetry": 0.55}, "Y2": {"Vzz_1e21_V_per_m2": -4.61, "asymmetry": 0.09}, "Y3": {"Vzz_1e21_V_per_m2": 1.98, "asymmetry": 0.82}, "Y4": {"Vzz_1e21_V_per_m2": 3.35, "asymmetry": 0.19}, "Pd": {"Vzz_1e21_V_per_m2": -9.69, "asymmetry": 0.58, "isotope": "105Pd", "quadrupole_coupling_size_MHz": 155, "highest_NQR_line_MHz": 43.9}, "Pt": {"Vzz_1e21_V_per_m2": -6.12, "asymmetry": 0.97}}}, "structure": {"cell": {"a": 17.538, "b": 5.125, "c": 6.744, "beta": 105.67}, "sites": [["Y", "4i", 0.0896, 0, 0.4418], ["Y", "4i", 0.1668, 0, 0.9775], ["Y", "4i", 0.2956, 0, 0.6748], ["Y", "4i", 0.4656, 0, 0.21], ["Pd", "4i", 0.3132, 0, 0.2744], ["Pt", "2a", 0, 0, 0]], "relaxed_in": "r²SCAN", "starting_structure": "a calculated one from the Alexandria database"}, "ground_state": {"method": "r²SCAN", "program": "our DFT code", "energy_above_hull_meV_per_atom": 63, "magnetic_order": "ferromagnetic"}, "notes_on_the_results": {"notes": ["By Löwdin's projections in our DFT code, Pt's d orbitals hold 8.97 electrons, and dxy + dx²−y² − (dxz + dyz)/2 − dz² is −0.04, with z along the axis of Vzz. These counts move charge from anions to cations, so they compare only between sites with like neighbours, and to about 0.03 electron. A positive imbalance makes Vzz more positive, but uneven p orbitals, which aren't counted, often outweigh it.", "The gradient at Pd and Pt is what is left of large parts that cancel. In our repeats of gradients over 0.3 × 10²¹ V/m² that passed our other checks, our DFT code's and VASP's sizes differed by over a quarter at 3 of 36 sites of Pd.", "At Y1, Y2, Y3, Y4 and Pd, a coarser mesh of k-points may change the gradient by up to a quarter, or by 0.04 × 10²¹ V/m² where it is small.", "Where the asymmetry is near 1, Vzz's sign and axis say little.", "The remaining notes are on the crystal's structure and ground state.", "DFT often gives a metal weak moments that the real one lacks, so this one's may not be real."]}, "run_times": {"this_property": ["Our DFT code, r²SCAN single point with electric field gradients (11 atoms, 800 k-points, spin-polarised): 5.0 min on 16 vCPUs (Intel Xeon).", "Our DFT code, r²SCAN single point with electric field gradients on a coarser k-mesh as a check (11 atoms, 320 k-points, spin-polarised): 2.7 min on 16 vCPUs (Intel Xeon).", "Our DFT code, r²SCAN single point (11 atoms, 320 k-points, spin-polarised): 64 s on 16 vCPUs (AMD EPYC).", "Together these used 2.3 vCPU-hours."]}}